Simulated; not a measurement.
{"formula": "Sc2NbZn", "space_group": "P4/mmm", "property": "relaxed structure and formation energy", "method": {"name": "r²SCAN", "program": "dft", "known_error": "On alloys and other crystals with few anions or none in our tests, it missed measured formation enthalpies by 0.05 eV per atom and volumes by 1.5% on average. Its competing phases and elements may have used any of our builds. Put on one zero, their energies agreed within 0.13 meV per atom in nine of ten, but about one magnetic run in fifty ended in another state."}, "notes": ["A learned potential took the relaxation's first steps, and DFT finished it. No distortion of lower symmetry was looked for, except any that an order of spins or orbitals brings, so the crystal may be unstable against one.", "The hull is built from a list of measured and predicted phases of these elements, in the same method. Most of those were relaxed by a learned potential and then loosely by DFT, which in a few left the potential's cell as it was.", "In our tests the cohesive energies of 22 transition metals missed by 0.4 eV per atom on average, and a compound carries its elements' errors in proportion.", "The states at the Fermi level are averaged over about 0.1 eV.", "The formation energy is relative to hcp Sc (ferromagnetic in r²SCAN, unlike the real metal; the moments lower that metal by about 40 meV per Sc atom), bcc Nb and hcp Zn.", "Our list of phases has no other structure of this formula, so none was compared."], "values": {"formation_energy_eV_per_atom": -0.102, "energy_above_hull_meV_per_atom": 119, "cohesive_energy_eV_per_atom": 4.09, "band_gap_eV": 0.0, "states_at_fermi_level_per_eV_per_atom": 0.79, "unenhanced_sommerfeld_coefficient_mJ_per_K2_per_mol_of_atoms": 1.85, "density_g_per_cm3": 5.28, "volume_Å3_per_atom": 19.52, "magnetic_order": "none", "dimensions_of_bonding": 3, "is_polar": false, "nearest_neighbours_Å": {"Sc–Zn": 2.89, "Sc–Nb": 3.07}, "neighbours": {"Sc": "4 Zn at 2.89 Å, 4 Nb at 3.07 Å and 4 Sc at 3.12 Å [cuboctahedron]", "Nb": "8 Sc at 3.07 Å and 4 Nb at 3.12 Å [cuboctahedron]", "Zn": "8 Sc at 2.89 Å and 4 Zn at 3.12 Å [cuboctahedron]"}, "lowest_mixture_of_other_formulas": [{"formula": "Sc2Zn", "space_group": "Pnma", "share_of_atoms": 0.75, "formation_energy_eV_per_atom": -0.295, "structure_is_from": "OQMD"}, {"formula": "Nb", "share_of_atoms": 0.25}], "energy_above_that_mixture_meV_per_atom": 119}, "structure": {"cell": {"a": 3.12, "c": 8.018}, "sites": [["Sc", "2g", 0, 0, 0.2664], ["Nb", "1c", 0.5, 0.5, 0], ["Zn", "1d", 0.5, 0.5, 0.5]], "relaxed_in": "r²SCAN", "before_relaxation": {"source": "a calculated one from the Alexandria database", "space_group": "P4/mmm", "cell": {"a": 3.13, "c": 8.012}, "sites": [["Sc", "2g", 0, 0, 0.2651], ["Nb", "1c", 0.5, 0.5, 0], ["Zn", "1d", 0.5, 0.5, 0.5]]}}, "notes_on_the_results": {"notes": ["No lower state came from starting with parallel or opposed spins."]}, "run_times": {"relaxation_and_ground_state": ["The learned potential PET-MAD, first guess at the structure, which DFT may not use (4 atoms): 11 s on 4 vCPUs (AMD EPYC).", "r²SCAN single point, 11 runs: from 6 s (4 atoms, 512 k-points, light settings) to 32 s (8 atoms, 256 k-points, spin-polarised, light settings) on 4 vCPUs (Intel Xeon), summing to 2.3 min.", "r²SCAN relaxation (4 atoms, 486 k-points, 6 steps): 13 s on 4 vCPUs (Intel Xeon).", "r²SCAN relaxation (4 atoms, 2,700 k-points, 4 steps): 9 s on 16 vCPUs (AMD EPYC).", "r²SCAN single point with band energies (4 atoms, 588 k-points, bands at 256 k-points): 13 s on 4 vCPUs (Intel Xeon).", "Together these used 14 vCPU-minutes."]}}